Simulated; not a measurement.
{"formula": "Ba2Mg4GaSi3", "space_group": "P-4m2", "property": "plasma frequency and Fermi velocity", "method": {"name": "r²SCAN", "program": "The DFT code and BoltzTraP2 26.3.1", "known_error": "In our tests on 28 metals, its plasma frequencies missed the measured ones by 13% in the median and were mostly too high, most of all in the magnets Fe and FeSn, at 1.7 and 2.6 times the measured."}, "notes": ["BoltzTraP2 interpolated the bands from 1350 irreducible k-points. The sums over the Fermi surface are at 300 K, without spin–orbit coupling. The plasma frequency is Drude's, unscreened. All electrons are taken to have one mean free path λ, which isn't calculated. Correlations that make electrons heavier are left out."], "values": {"plasma_frequency_eV": 3.31, "rms_fermi_velocity_1e5_m_per_s": 4.92, "resistivity_times_mean_free_path_1e-16_ohm_m2": 26.4, "lowest_plasma_frequency_eV": 1.08, "highest_plasma_frequency_eV": 3.98, "resistivity_times_mean_free_path_along_best_axis_1e-16_ohm_m2": 19.0, "resistivity_times_mean_free_path_along_worst_axis_1e-16_ohm_m2": 116}, "structure": {"cell": {"a": 4.632, "c": 11.448}, "sites": [["Ba", "2g", 0, 0.5, 0.2495], ["Mg", "1a", 0, 0, 0], ["Mg", "1b", 0.5, 0.5, 0], ["Mg", "2g", 0, 0.5, 0.6309], ["Ga", "1c", 0.5, 0.5, 0.5], ["Si", "1d", 0, 0, 0.5], ["Si", "2g", 0, 0.5, 0.8669]], "relaxed_in": "r²SCAN", "starting_structure": "a calculated one from the Alexandria database"}, "ground_state": {"method": "r²SCAN", "program": "dft", "energy_above_hull_meV_per_atom": 55, "magnetic_order": "none"}, "notes_on_the_results": {"notes": ["The plasma frequency is 3.98 eV in the ab plane and 1.08 along c, with a root mean square of 3.31. On their own k-mesh, these sums have 0.42 states per eV and atom at the Fermi level.", "The resistivity times λ is 19.0 × 10⁻¹⁶ Ω m² in the ab plane and 116 along c, with a harmonic mean of 26.4."]}, "run_times": {"this_property": ["r²SCAN single point with band energies (10 atoms, 196 k-points, bands at 40 k-points): 35 s on 4 vCPUs (Intel Xeon).", "r²SCAN single point with band energies, 8 runs (10 atoms, 196 k-points): from 11 s (bands at 216 k-points) to 62 s (bands at 1,350 k-points) on 16 vCPUs (Intel Xeon), summing to 3.5 min.", "BoltzTraP2, band interpolation and Boltzmann transport, 5 runs (10 atoms): from 2 s (4 bands, 40 irreducible k-points) to 11 s (5 bands, 1,350 irreducible k-points) on 4 vCPUs (Intel Xeon), summing to 24 s.", "Together these used 60 vCPU-minutes."]}}